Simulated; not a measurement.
{"step": "SiClN(CH3)2* → SiN(CH3)2* + Cl*", "face": "ZrSi₂(021)", "about": "Part of a network of reactions for the thermal atomic layer deposition of ZrSi2 on itself. The slab was cut from the crystal at rev-vdW-DF2's lattice (a = 3.698, b = 14.789, c = 3.674 Å), and is 8.9 Å thick, with its lowest 56% of atoms held and Si outermost. In rev-vdW-DF2 it had the lowest surface energy, by only 2.8%, of 36 endings of 9 low-index faces that aren't polar, each in its smallest cell, at chemical potentials midway between those of the film's equilibria with its two neighbouring solids. In rev-vdW-DF2's tests of this slab with Cl, CO and an adatom, a finer k-mesh than the energies' moved an energy of adsorption by up to 0.02 eV (1.3%), a wider cell (where the site was the same) by 0.03 eV (2.3%), and more held layers by 0.10 eV (7.1%), where the percentages are of those energies' mean size. By rev-vdW-DF2's static energies this ending would take up more Si even at the film's Si-poor limit, so a lone fragment here binds to a face that would probably be partly covered.", "method": "Plane-wave PAW DFT in our DFT code. rev-vdW-DF2 made the structures and vibrations, from starts that learned potentials proposed, and r²SCAN+rVV10, optB88-vdW and RPBE are single points on those structures. optB88-vdW is close kin to rev-vdW-DF2, so their agreement shows little, and RPBE has no dispersion, so it binds large fragments too weakly. A star marks what is adsorbed. Each fragment is alone in its cell on a clean face, where a film that grows is crowded and rough. Energies are electronic, with no zero-point energy unless they say so. The slab is Zr18Si36, with its lowest 30 atoms held, in a cell of 0.92 nm² by 27.5 Å, with a dipole correction. Its k-mesh is 2×2 shifted for structures and 3×3 for energies, which are extrapolated from a Gaussian smearing of 0.2 eV. Each energy had a search for lower electronic states. rev-vdW-DF2's also tested for a magnet, and the other methods have spin only where it found one. Wavenumbers are with the slab held still, so by the reduced mass the stretch of a bond to one of its atoms is too low, by up to about half where that atom is much the lighter. Reactants and products are each at their lowest found, and apart, from runs that aren't among those timed here. Atoms count as bonded within 1.22 times the sum of their covalent radii plus 0.1 Å, and hollows of different stacking aren't told apart.", "search": "The learned potential PET-MAD began 18 scans and 40 guesses with the bonds half made, and refined the lowest, which it also tried at 24 other places. Another learned potential climbed from 32 copies of the lowest tops. DFT tried 4 of the lowest paths, and a lower one may exist. Moves between sites and conformers are taken to be faster than the step. One calculator jumped between all these structures, which is the likely cause of any warning on its trajectory's energy.", "known_errors": ["Against 15 barriers of small molecules on Ru, Rh, Ir and NiAl, derived from measurements (three are those of functionals that match molecular beams, one of them RPBE), the mean absolute error was 0.41 eV (46% of the mean size) in rev-vdW-DF2, 0.50 (55%) in r²SCAN+rVV10, 0.35 (39%) in optB88-vdW and 0.16 (18%) in RPBE. On average rev-vdW-DF2 put the 7 from the gas 0.56 eV (77%) too low, the 5 splittings on the surface 0.29 eV (31%) too low and the 3 recombinations 0.28 eV (22%) too high. In rev-vdW-DF2, 29 differences between them of over 0.2 eV (0.87 on average) were 58% off, and 86% had the right sign. So rev-vdW-DF2 missed our pass mark (0.2 eV and 25%, with differences under 50% off and 85% right in sign). RPBE met it. Trends between faces are barely tested. No measured case had a halogen, a precursor or a large ligand, or was on Mo or a silicide.", "A random 162 steps were searched again on PET-MAD alone, about three times as hard and from another seed. In rev-vdW-DF2 its top was over 0.1 eV lower (about 14% of a typical barrier) in 24, and that much higher in 11. Only 10 of the lower ones were converged saddles that lead to the products, and those were at most 0.5 eV lower.", "As a test of the program alone, VASP made r²SCAN+rVV10 single points on the same structures for 1099 steps of smaller fragments without spin. Its barriers differed from our DFT code's by a mean 0.004 eV (0.6% of their mean size), and by at most 0.03."], "outcome": "The top is a saddle that was converged on DFT's forces, with a negative curvature along its mode. DFT relaxations from its two sides gave the structures before and after it. Those could stop at 0.05 eV/Å, so either may be a shelf and no true minimum.", "top_above_the_reactants_eV": {"rev-vdW-DF2": 0.18, "r²SCAN+rVV10": 0.27, "optB88-vdW": 0.19, "RPBE": 0.02, "range": "0.25 eV, 152% of their mean size (0.09 eV without RPBE)"}, "reaction_energy_eV": {"rev-vdW-DF2": -0.82, "r²SCAN+rVV10": -0.86, "optB88-vdW": -0.73, "RPBE": -1.02, "range": "0.29 eV, 34% of their mean size (0.13 eV without RPBE)", "signs": "agree"}, "rates": {"about": "By transition-state theory, at kT/h over the highest in free energy of the top and the two sides, with no tunnelling, diffusion or count of equivalent paths. Where two fragments meet, a constant is per site, and is to be multiplied by both coverages. The adsorbate's atoms vibrate harmonically on a rigid slab, with imaginary modes and those under 50 cm⁻¹ raised to that, which understates the entropy of what is loosely bound.", "°C": [200, 300, 400], "forward": {"rev-vdW-DF2_zero_point_change_to_the_top_eV": -0.04, "rev-vdW-DF2_prefactor_over_the_top_at_300_°C_per_s": "4.2e+13", "log10_rate_constant_per_s": {"rev-vdW-DF2": [12.0, 12.4, 12.6], "r²SCAN+rVV10": [11.1, 11.6, 11.9], "optB88-vdW": [12.0, 12.3, 12.6], "RPBE": [13.0, 13.1, 13.1], "range": [1.9, 1.5, 1.2], "range_without_RPBE": [0.9, 0.8, 0.7]}}, "backward": {"rev-vdW-DF2_zero_point_change_to_the_top_eV": 0.0, "rev-vdW-DF2_prefactor_over_the_top_at_300_°C_per_s": "2.8e+12", "log10_rate_constant_per_s": {"rev-vdW-DF2": [1.8, 3.7, 5.0], "r²SCAN+rVV10": [0.4, 2.5, 4.0], "optB88-vdW": [2.7, 4.4, 5.6], "RPBE": [0.6, 2.6, 4.0], "range": [2.3, 1.9, 1.6], "range_without_RPBE": [2.3, 1.9, 1.6]}}}, "in_rev-vdW-DF2": {"apart": {"SiClN(CH3)2*": "Si to 2 Si and 2 Zr", "SiN(CH3)2*": "Si to 3 Si and 2 Zr", "Cl*": "Cl to 1 Si and 1 Zr"}, "along_the_path": {"before": {"eV_against_the_top_on_the_structures_mesh": -0.09, "parting_Si10–Cl11_Å": 2.27, "bonded": "Si to 2 Si and 1 Zr; Cl to 1 Zr"}, "top": {"eV_against_the_top_on_the_structures_mesh": 0.0, "parting_Si10–Cl11_Å": 2.77, "bonded": "Si to 2 Si and 1 Zr; Cl to 1 Zr"}, "after": {"eV_against_the_top_on_the_structures_mesh": -0.09, "parting_Si10–Cl11_Å": 3.11, "bonded": "Si to 3 Si and 2 Zr; Cl to 1 Zr"}}, "at_the_top": {"bonds_to_the_slab_Å": {"Si10–Si(s)": [2.32, 2.37], "Si10–Zr(s)": [3.22], "Cl11–Zr(s)": [2.61]}, "own_bonds_Å": {"C1–N5": 1.46, "N5–C6": 1.46, "N5–Si10": 1.71}, "bader_charge_e": -0.5, "bader_charges_e": {"C1": 0.34, "N5": -1.45, "C6": 0.35, "Si10": 0.85, "Cl11": -0.68}, "work_function_eV": {"clean": 4.95, "with_it": 4.31}, "d_band_centre_of_the_bonded_atoms_when_clean_eV": 1.3, "largest_move_of_a_slab_atom_Å": 0.27, "wavenumbers_cm-1": "43i 41 71 73 89 109 151 174 191 212 222 284 366 383 671 974 1047 1070 1119 1156 1269 1394 1416 1419 1428 1440 1462 2896 2901 2941 2949 3006 3016", "structure_Å": "C1 0.00 0.00 3.27; H2 -0.49 0.37 4.19; H3 0.33 0.87 2.68; H4 0.89 -0.59 3.56; N5 -0.91 -0.83 2.49; C6 -1.37 -2.03 3.17; H7 -2.08 -2.58 2.54; H8 -1.88 -1.77 4.12; H9 -0.52 -2.69 3.41; Si10 -1.46 -0.35 0.94; Cl11 -2.29 2.18 1.70; Zr(s) 0.32 -1.69 -1.37; Si(s) -2.34 -2.03 -0.47; Si(s) -0.25 0.90 -0.59; Zr(s) -2.60 2.48 -0.88"}}, "run_times": ["a search for a fragment's poses with the learned potential PET-MAD (65 atoms): 372 s on 16 vCPUs (Intel Xeon).", "a search for a step's saddles with the learned potential PET-MAD (65 atoms): 646 s on 16 vCPUs (AMD EPYC).", "rev-vdW-DF2 search for a saddle and its ends in our DFT code, with the learned potential PET-MAD choosing the steps, 2 runs (65 atoms): 520 to 578 s each on 16 vCPUs (AMD EPYC, Intel Xeon).", "rev-vdW-DF2 relaxation of a slab in our DFT code (54 atoms): 18 s on 16 vCPUs (AMD EPYC).", "rev-vdW-DF2 single point on a slab in our DFT code, with a search for lower electronic states, 3 runs (54 to 65 atoms): 10 to 330 s each on 16 vCPUs (AMD EPYC, Intel Xeon).", "r²SCAN+rVV10 single point on a slab in our DFT code, with a search for lower electronic states, 2 runs (54 to 65 atoms): 81 to 227 s each on 16 vCPUs (AMD EPYC, Intel Xeon).", "optB88-vdW single point on a slab in our DFT code, with a search for lower electronic states, 2 runs (54 to 65 atoms): 24 to 75 s each on 16 vCPUs (AMD EPYC, Intel Xeon).", "RPBE single point on a slab in our DFT code, with a search for lower electronic states, 2 runs (54 to 65 atoms): 40 to 42 s each on 16 vCPUs (Intel Xeon).", "searches for saddles and their ends with a learned potential, and not DFT (65 atoms): 22 s on one shared H100.", "rev-vdW-DF2 force constants of an adsorbate by finite differences in our DFT code, 2 runs (65 atoms): 315 to 809 s each on 16 vCPUs (AMD EPYC, Intel Xeon)."]}